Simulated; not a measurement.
{"formula": "Y6ZnGe2S14", "space_group": "P3", "property": "spin–orbit splittings at the band edges", "method": {"name": "r²SCAN with spin–orbit coupling", "program": "dft", "known_error": "In our tests on 11 semiconductors with no atom heavier than tellurium, r²SCAN's split-off energies were typically 5% under the measured ones (in Carrier and Wei, arXiv:cond-mat/0403409), while its gaps are usually too narrow, and its spin splittings have had only one test against measurement (Sakano et al., arXiv:1205.3005)."}, "notes": ["The bands, and so the gap, were made self-consistent with spin–orbit coupling, with no atom moved.", "Coordinates of k are in the reciprocal axes of the conventional cell.", "The remaining notes are on the crystal's structure and ground state.", "The gap in r²SCAN is typically 20 to 30% too narrow, by our tests."], "structure": {"cell": {"a": 9.746, "c": 5.917}, "sites": [["Y", "3d", 0.1428, 0.3592, 0], ["Y", "3d", 0.3591, 0.2178, 0.5086], ["Zn", "1a", 0, 0, 0.2921], ["Ge", "1b", "1/3", "2/3", 0.4222], ["Ge", "1c", "2/3", "1/3", 0.9335], ["S", "1b", "1/3", "2/3", 0.7943], ["S", "1c", "2/3", "1/3", 0.3043], ["S", "3d", 0.1015, 0.251, 0.5592], ["S", "3d", 0.0963, 0.5727, 0.2647], ["S", "3d", 0.2483, 0.1457, 0.0785], ["S", "3d", 0.5227, 0.0965, 0.7744]], "relaxed_in": "r²SCAN", "starting_structure": "a calculated one from the Materials Project"}, "values": {"r²SCAN_gap_without_the_coupling_eV": 2.43, "r²SCAN_gap_with_the_coupling_eV": 2.41, "valence_top_at": "near k = (0, 0, 0.35)", "conduction_bottom_at": "near k = (0, 0, 0.35)", "valence_spin_splitting_meV": 32, "conduction_spin_splitting_meV": 2}, "ground_state": {"method": "r²SCAN", "program": "dft", "energy_above_hull_meV_per_atom": 11, "magnetic_order": "none"}, "notes_on_the_results": {"notes": ["Without the coupling, neither edge is a threefold level that lies clear of the other bands, so no split-off energy is given.", "Spins at the valence edge: the band's two branches lie 32 meV apart. The edge lies 0.155 Å⁻¹ from A, where time reversal makes them meet, and 42 meV higher than the band there. That is more than the splitting, so the edge has been moved by something else, and no linear coefficient describes it. Close to A the band's branches part by 2αk, with α of 0.51 eV Å along [0 0 1] and next to nothing across it, which doesn't count as the edge's.", "Spins at the conduction edge: the band's two branches lie 1.6 meV apart. The edge lies 0.155 Å⁻¹ from A, where time reversal makes them meet, and 208 meV lower than the band there. That is more than the splitting, so the edge has been moved by something else, and no linear coefficient describes it. Close to A the band's branches part by 2αk, with α of 0.09 eV Å along [0 0 1] and next to nothing across it, which doesn't count as the edge's."]}, "run_times": {"this_property": ["r²SCAN+SOC single point with band energies (23 atoms, 24 k-points, with a search for the band edges over many further k-points): 92 s on 16 vCPUs (AMD EPYC)."]}}